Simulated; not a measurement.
{"formula": "InGa2AlO6", "space_group": "C2/c", "property": "lattice thermal conductivity", "of": {"temperature_K": 600}, "method": {"name": "the phonons' Boltzmann equation with three-phonon, four-phonon and isotope scattering, and wave-like tunnelling between branches, on forces from r²SCAN", "program": "The DFT code, phono3py 4.13 and FourPhonon 1.3, with our own scripts for the force constants", "known_error": "In our test of r²SCAN near 300 K on 44 crystals that are bonded in three dimensions, it lay typically 13% above single crystals' measured values and 50% above polycrystals', and one in ten was off by a factor of 2."}, "notes": ["In and Al are ordered here on sites with like surroundings, over which a real sample may mix them at random. The conductivity is the ordered model's. Scattering by disorder is left out, so the disordered alloy's may be several times lower, above all where it mixes unlike masses.", "The conductivity is a mean over directions, for the perfect lattice as it is at 0 K, whether or not that survives to this temperature.", "The force constants were fitted to the forces in 70 randomly displaced supercells, with Born charges found by perturbation theory with r²SCAN.", "The strongest bonds set the cubic forces' share, which says little of a loosely held atom.", "The carriers' medians are weighted by the heat that each mode carries, and that of the free path needn't be the product of the other two. These medians follow whichever modes still carry the heat, so more scattering can raise them.", "Branches are counted from the lowest at each wavevector.", "The phonons' mesh has 350 wavevectors, and a listed mode's share of the heat is that of all its equivalent wavevectors together. The modes nearest Γ also stand for the longer waves that the mesh misses, so their shares, and those of the lowest frequencies, depend on the mesh.", "Tunnelling between branches is in the conductivity, and is left out of the shares of the heat and of the medians.", "The grains' walls are taken to scatter every phonon. The values by axis within one grain have the bulk crystal's tunnelling.", "Wavevectors q are in the reciprocal axes of the conventional cell.", "The remaining notes are on the crystal's structure and ground state.", "The gap in r²SCAN is typically 20 to 30% too narrow, by our tests."], "values": {"conductivity_W_per_m_K": 6.1, "conductivity_by_axis_W_per_m_K": {"a": 4.8, "b": 5.7, "c": 7.6}, "isotopically_pure_conductivity_W_per_m_K": 6.1, "conductivity_in_100_nm_grains_W_per_m_K": 4.0, "conductivity_by_axis_within_one_100_nm_grain_W_per_m_K": {"a": 3.1, "b": 3.9, "c": 5.0}, "frequency_below_which_heat_is_carried_in_100_nm_grains_cm-1": {"50%": 89, "90%": 233}, "percent_of_heat_by_the_lowest_three_branches_in_100_nm_grains": 57, "lattice_thermal_diffusivity_mm2_per_s": 1.8, "isochoric_heat_capacity_MJ_per_m3_K": 3.43, "heat_carriers": {"median_free_path_nm": 50, "median_speed_km_per_s": 3.6, "median_lifetime_ps": 10, "percent_of_heat_capacity_that_carries_half_the_heat": 0.38}, "frequency_below_which_heat_is_carried_cm-1": {"50%": 70, "90%": 174}, "percent_of_heat_by_frequency_cm-1": {"0 to 50": 31, "50 to 100": 42, "100 to 150": 14, "150 to 200": 5, "200 to 250": 3, "250 to 300": 1, "over 300": 4}, "percent_of_heat_by_branch": {"1": 21, "2": 30, "3": 17, "4": 12, "5": 3, "6": 1, "7 to 60": 15}, "modes_that_carry_the_most_heat": [{"branch": 3, "at": "q = (0, 0, 1/7)", "equivalent_wavevectors": 2, "frequency_cm-1": 72, "speed_km_per_s": 7.6, "lifetime_ps": 19, "percent_of_heat": 4.7}, {"branch": 2, "at": "q = (0, 1/5, 0)", "equivalent_wavevectors": 2, "frequency_cm-1": 33, "speed_km_per_s": 4.4, "lifetime_ps": 63, "percent_of_heat": 4.0}, {"branch": 2, "at": "q = (1/5, 0, 0)", "equivalent_wavevectors": 2, "frequency_cm-1": 26, "speed_km_per_s": 3.6, "lifetime_ps": 85, "percent_of_heat": 3.4}, {"branch": 1, "at": "q = (0, 0, 1/7)", "equivalent_wavevectors": 2, "frequency_cm-1": 34, "speed_km_per_s": 3.7, "lifetime_ps": 54, "percent_of_heat": 3.1}, {"branch": 3, "at": "q = (1/5, 0, 0)", "equivalent_wavevectors": 2, "frequency_cm-1": 48, "speed_km_per_s": 6.5, "lifetime_ps": 21, "percent_of_heat": 2.8}, {"branch": 2, "at": "q = (1/5, 1/5, 0)", "equivalent_wavevectors": 4, "frequency_cm-1": 39, "speed_km_per_s": 3.9, "lifetime_ps": 31, "percent_of_heat": 2.8}, {"branch": 1, "at": "q = (1/5, 1/5, 0)", "equivalent_wavevectors": 4, "frequency_cm-1": 39, "speed_km_per_s": 3.9, "lifetime_ps": 29, "percent_of_heat": 2.6}, {"branch": 3, "at": "q = (0, 1/5, 0)", "equivalent_wavevectors": 2, "frequency_cm-1": 52, "speed_km_per_s": 6.9, "lifetime_ps": 16, "percent_of_heat": 2.6}], "heat_capacity_weighted_anharmonic_linewidth_percent_of_frequency": 2.7, "cubic_forces_at_classical_thermal_displacements_percent_of_harmonic": 20, "four_phonon_percent_of_heat_carrying_phonons_scattering": 7, "tunnelling_percent_of_conductivity": 9}, "structure": {"cell": {"a": 9.428, "b": 8.991, "c": 5.25, "beta": 98.16}, "sites": [["In", "4e", 0, 0.0942, 0.25], ["Ga", "8f", 0.1839, 0.4078, 0.2956], ["Al", "4e", 0, 0.7224, 0.25], ["O", "8f", 0.1054, 0.2638, 0.0769], ["O", "8f", 0.1162, 0.102, 0.6391], ["O", "8f", 0.1315, 0.4135, 0.6269]], "relaxed_in": "r²SCAN", "starting_structure": "a calculated one from the Alexandria database"}, "ground_state": {"method": "r²SCAN", "program": "dft", "energy_above_hull_meV_per_atom": 38, "magnetic_order": "none"}, "notes_on_the_results": {"notes": ["The conductivity would be 7% higher without four-phonon scattering, and unchanged in the relaxation-time approximation.", "Our own correction for the longest sound waves, which phono3py's mesh samples poorly, gives 18% of the conductivity.", "Tunnelling isn't calculated again for the mean values without four-phonon scattering, with one isotope of each element and in grains, but is held at 0.58 W/(m K).", "By the fitted force constants, the lowest optical mode at Γ is 81 cm⁻¹, with 74% of its kinetic energy on In and 18% on Ga; and the lowest mode of the waves that double the cell, at q = (1/2, 1/2, 0), is 76 cm⁻¹, with 52% of its kinetic energy on In, 31% on Ga and 14% on O.", "A separate calculation of its harmonic spectrum, by frozen waves, found no imaginary mode at its own wavevectors."]}, "run_times": {"this_property": ["Drawing of randomly displaced supercells: 2 s on 4 vCPUs (Intel Xeon).", "r²SCAN single point, 58 runs: from 8 s (60 atoms, 4 k-points) to 2.5 min (100 atoms, 4 k-points) on 4 vCPUs, summing to 36 min.", "r²SCAN single point, 16 runs: from 6 s (60 atoms, 2×2×2 k-mesh) to 21 s (100 atoms, 6 k-points) on 16 vCPUs, summing to 3.3 min.", "r²SCAN DFPT permittivity and Born charges with their ground state (20 atoms, 64 k-points, further k-points of its own for the field's response): 20 s on 16 vCPUs (AMD EPYC).", "phono3py and FourPhonon, phonon Boltzmann transport with three-phonon scattering and randomly sampled four-phonon processes, after a fit of force constants to given forces (20 atoms, 350 three-phonon q-points): 5.5 min on 16 vCPUs (AMD EPYC).", "Together these used 4.8 vCPU-hours."]}}